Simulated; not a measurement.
{"formula": "Zn3BeTe4", "space_group": "I-42m", "property": "phonon spectrum", "method": {"name": "harmonic phonons by finite displacements in r²SCAN+rVV10", "program": "The DFT code for the forces and phonopy 4.13 for the interpolation, with our own scripts for the force constants and sums", "known_error": "In our tests of r²SCAN on insulators without moments, the highest optical frequency at Γ, without any longitudinal shift, was typically 1.3% from the measured one (91 crystals) and the entropy at 298 K 1.2% (62), with nine in ten within about 6 and 4%, but one soft polar mode was 30% too low."}, "notes": ["The force constants are from frozen waves at 4 distinct wavevectors, on a superlattice that is at least 11 Å across.", "The LO–TO splitting is from Born charges and ε∞ found by perturbation theory with r²SCAN.", "The optical frequencies at Γ are without the shift of the longitudinal modes.", "The sums over the modes are given whether or not the crystal survives to each temperature, and leave out anharmonicity and thermal expansion.", "An instability between the calculated wavevectors could be missed, as could a weak one to a uniform strain.", "The Debye temperature is that of a Debye spectrum with the same mean frequency, and can lie far from the usual one, which rests on the sound waves.", "The dispersion's lines are in the reciprocal axes of the conventional cell, and run from Γ up to the wave that doubles the primitive cell. A point with * is interpolated, which is least sure for the lowest branches, and can make a real mode imaginary. At ζ = 0 the longitudinal modes have their shift for that direction.", "Wavevectors q are in the reciprocal axes of the conventional cell.", "The values leave out spin–orbit coupling.", "The remaining notes are on the crystal's structure and ground state.", "The gap in r²SCAN+rVV10 is typically 20 to 30% too narrow, by our tests.", "With spin–orbit coupling a gap in r²SCAN+rVV10 is usually too narrow, so it needn't be nearer the real one than the gap without."], "values": {"has_imaginary_modes": false, "highest_frequency_cm-1": 448, "optical_frequencies_at_gamma_cm-1": [62, 62, 76, 89, 89, 89, 133, 136, 149, 174, 174, 177, 181, 181, 184, 184, 188, 196, 421, 421, 437], "highest_longitudinal_frequency_at_gamma_cm-1": 448, "frequencies_at_zone_boundary_cm-1": {"q = (1/2, 1/2, 0)": [46, 47, 48, 50, 54, 60, 82, 83, 119, 121, 143, 147, 178, 179, 179, 179, 181, 184, 185, 188, 198, 424, 436, 442], "q = (0, 0, 1)": [51, 51, 54, 54, 58, 71, 71, 71, 96, 105, 146, 153, 178, 178, 178, 181, 181, 186, 186, 187, 207, 431, 431, 447], "q = (1/2, 0, 1/2)": [53, 55, 63, 64, 67, 77, 88, 90, 103, 108, 129, 136, 165, 178, 178, 184, 185, 186, 188, 194, 198, 422, 428, 433]}, "dispersion_cm-1": {"(ζ, 0, 0)": {"ζ = 0": [0, 0, 0, 62, 62, 76, 89, 89, 89, 133, 136, 149, 174, 176, 177, 181, 181, 184, 188, 196, 200, 421, 433, 437], "ζ = 1/4*": [32, 36, 49, 65, 67, 72, 80, 88, 93, 128, 134, 143, 169, 179, 180, 181, 183, 184, 186, 195, 199, 424, 430, 432], "ζ = 1/2*": [52, 58, 58, 60, 74, 82, 85, 87, 97, 116, 125, 135, 165, 178, 181, 185, 185, 186, 186, 193, 197, 423, 428, 432], "ζ = 3/4*": [54, 55, 60, 62, 63, 75, 75, 76, 101, 111, 133, 143, 171, 181, 181, 183, 185, 186, 186, 190, 200, 430, 432, 436], "ζ = 1": [51, 51, 54, 54, 58, 71, 71, 71, 96, 105, 146, 153, 178, 178, 178, 181, 181, 186, 186, 187, 207, 431, 431, 447]}, "(ζ, ζ, 0)": {"ζ = 0": [0, 0, 0, 62, 62, 76, 89, 89, 89, 133, 136, 149, 174, 176, 177, 181, 181, 184, 188, 196, 200, 421, 433, 437], "ζ = 1/8*": [19, 25, 39, 62, 68, 73, 82, 86, 94, 131, 136, 146, 173, 175, 179, 181, 183, 183, 187, 195, 200, 423, 432, 434], "ζ = 1/4*": [34, 49, 58, 63, 68, 72, 76, 81, 93, 132, 138, 138, 171, 178, 181, 181, 182, 183, 188, 193, 198, 429, 429, 431], "ζ = 3/8*": [46, 50, 53, 56, 60, 65, 72, 87, 104, 131, 139, 144, 173, 179, 179, 182, 184, 184, 186, 189, 197, 426, 434, 437], "ζ = 1/2": [46, 47, 48, 50, 54, 60, 82, 83, 119, 121, 143, 147, 178, 179, 179, 179, 181, 184, 185, 188, 198, 424, 436, 442]}, "(0, 0, ζ)": {"ζ = 0": [0, 0, 0, 62, 62, 76, 89, 89, 90, 133, 136, 149, 174, 174, 179, 181, 181, 184, 184, 196, 204, 421, 421, 448], "ζ = 1/4*": [16, 16, 26, 62, 62, 73, 86, 86, 87, 135, 139, 145, 175, 175, 179, 181, 181, 183, 183, 195, 205, 423, 423, 448], "ζ = 1/2*": [32, 32, 52, 61, 61, 67, 80, 80, 82, 135, 140, 144, 177, 177, 179, 182, 182, 183, 183, 192, 206, 426, 426, 447], "ζ = 3/4*": [44, 44, 58, 58, 61, 70, 74, 74, 82, 120, 145, 150, 178, 178, 178, 181, 181, 185, 185, 189, 207, 430, 430, 447], "ζ = 1": [51, 51, 54, 54, 58, 71, 71, 71, 96, 105, 146, 153, 178, 178, 178, 181, 181, 186, 186, 187, 207, 431, 431, 447]}}, "density_of_states": {"bin_width_cm-1": 25, "percent_of_modes": [0, 5, 20, 10, 4, 11, 4, 33, 1, 0, 0, 0, 0, 0, 0, 0, 1, 12]}, "mean_frequency_cm-1": 165, "mean_frequency_by_element_cm-1": {"Zn": 143, "Be": 417, "Te": 118}, "debye_temperature_of_the_mean_frequency_K": 316, "widest_gap_cm-1": 214, "branch_groups": [{"branches": 12, "range_cm-1": [0, 153], "kinetic_energy_percent": {"Te": 71, "Zn": 28}}, {"branches": 9, "range_cm-1": [165, 207], "kinetic_energy_percent": {"Zn": 63, "Te": 37}}, {"branches": 3, "range_cm-1": [421, 448], "kinetic_energy_percent": {"Be": 96}}], "zero_point_energy_meV_per_atom": 30.7, "vibrational_free_energy_meV_per_atom": {"50 K": 30, "100 K": 24, "200 K": 2, "298 K": -31, "600 K": -176, "1000 K": -427}, "vibrational_entropy_J_per_K_mol_atoms": {"50 K": 5.5, "100 K": 14.5, "200 K": 27.9, "298 K": 36.9, "600 K": 53.7, "1000 K": 66.3}, "isochoric_heat_capacity_J_per_K_mol_atoms": {"50 K": 9.2, "100 K": 16.6, "200 K": 21.6, "298 K": 23.2, "600 K": 24.5, "1000 K": 24.8}, "isochoric_specific_heat_at_298_K_J_per_g_K": 0.26, "mean_on_site_force_constant_N_per_m": {"Zn": 91, "Be": 95, "Te": 132}, "rms_displacement_along_one_axis_at_298_K_Å": {"Zn": 0.115, "Be": 0.111, "Te": 0.097}, "rms_displacement_along_one_axis_at_0_K_Å": {"Zn": 0.049, "Be": 0.072, "Te": 0.038}, "rms_displacement_by_axis_at_298_K_Å": {"Zn": {"c": 0.115, "perpendicular to c": 0.115}, "Be": {"c": 0.11, "perpendicular to c": 0.112}, "Te": {"c": 0.096, "perpendicular to c": 0.097}}}, "structure": {"cell": {"a": 5.972, "c": 11.918}, "sites": [["Zn", "2a", 0, 0, 0], ["Zn", "4d", 0, 0.5, 0.25], ["Be", "2b", 0, 0, 0.5], ["Te", "8i", 0.2368, 0.2368, 0.3802]], "relaxed_in": "r²SCAN+rVV10", "starting_structure": "a calculated one from the Alexandria database"}, "ground_state": {"method": "r²SCAN+rVV10", "program": "dft", "energy_above_hull_meV_per_atom": 6, "magnetic_order": "none"}, "notes_on_the_results": {"notes": ["The zone's boundary is listed only where a wave doubles the cell. The softest mode there has 61% of its kinetic energy on Te and 39% on Zn, and moves the atoms mostly perpendicular to c. Zn moves furthest."]}, "run_times": {"this_property": ["r²SCAN+rVV10 single point (8 atoms, 128 k-points): 15 s on 4 vCPUs (AMD EPYC).", "r²SCAN+rVV10 single point, 34 runs: from 10 s (8 atoms, 128 k-points) to 36 s (16 atoms, 64 k-points) on 16 vCPUs, summing to 10 min.", "r²SCAN DFPT permittivity and Born charges with their ground state (8 atoms, 75 k-points, 7×7×7 k-mesh for the density and further k-points of its own for the field's response): 2.1 min on 4 vCPUs (AMD EPYC).", "phonopy, phonon spectrum and thermal properties from given force constants (8 atoms): 3 s on 4 vCPUs (Intel Xeon).", "phonopy, phonon density of states from given force constants (8 atoms): 2 s on 4 vCPUs (Intel Xeon).", "phonopy, phonon dispersion from given force constants (8 atoms): 1 s on 4 vCPUs (Intel Xeon).", "Together these used 2.9 vCPU-hours."]}}